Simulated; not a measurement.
{"formula": "La3CrN5", "space_group": "I4/mcm", "property": "surface energy and band edges", "of": {"face": "(1 1 2)", "termination": "half a plane of La, with N at 0.12 Å beneath it as cut"}, "method": {"name": "r²SCAN on a slab, with HSE06 for the band edges that are marked so", "program": "dft", "known_error": "In our tests on ten faces, ionisation energies were on average 0.4 eV off in HSE06 and 0.8 in r²SCAN, and up to 1.1 and 1.7 too low (MgO), and seven faces' affinities 0.3 and 0.4 eV off on average, and up to 0.9 and 1.2; the surface energy is untested."}, "notes": ["The cut leaves half of one plane on each side, and a face that ends in a whole plane can have very different values.", "The cut breaks 33.2 La–N (2.52 to 2.85 Å) bonds per nm², besides 19.4 La–La (3.40 to 3.79 Å) contacts, for the two new faces together.", "The slab is bare and stoichiometric. A learned potential (PET-OMat) chose its cut and starting positions, from which r²SCAN relaxed it, with its middle held. A reconstruction may have been missed."], "caution": "Some of these results are doubtful; see the notes after them.", "values": {"surface_energy_J_per_m2": 1.23, "ionisation_energy_eV": 1.96, "electron_affinity_eV": 1.27, "ionisation_energy_hse06_eV": 2.25, "electron_affinity_hse06_eV": 1.0, "gap_at_face_eV": 0.7, "tensile_surface_stress_averaged_over_directions_N_per_m": -0.6, "outer_atoms_move_out_from_slab_middle_A": {"La": {"least": -0.33, "greatest": -0.07}}}, "structure": {"cell": {"a": 6.866, "c": 11.27}, "sites": [["La", "4a", 0, 0, 0.25], ["La", "8h", 0.1749, 0.6749, 0], ["Cr", "4b", 0, 0.5, 0.25], ["N", "4c", 0, 0, 0], ["N", "16l", 0.1412, 0.6412, 0.3428]], "relaxed_in": "r²SCAN", "starting_structure": "a calculated one from the Alexandria database", "slab": {"atoms": 90, "thickness_A": 18.4, "surface_cell": {"a": 7.44, "b": 9.71, "gamma": 90.0}}}, "ground_state": {"method": "r²SCAN", "program": "dft", "energy_above_hull_meV_per_atom": 0, "magnetic_order": "none"}, "notes_on_the_results": {"notes": ["Relaxing moves N atoms by up to 1.1 Å, so the values are of a face that has rearranged, and may no longer end as it was cut.", "The surface stress isn't converged with thickness: a thinner slab gives -0.9 N/m.", "The remaining notes are on the crystal's structure and ground state.", "At its size, the gap in r²SCAN is typically 20 to 40% too narrow, by our tests, and can be under half the real one."]}, "run_times": {"this_property": ["The learned potential PET-OMat, first guess at the structure, which DFT may not use (18 atoms): 7 s on 4 vCPUs (AMD EPYC).", "The learned potential PET-OMat, screening and relaxations of candidate slabs, 3 runs (at most 128 atoms): from 2.2 min (1 face) to 7.0 min (12 faces) on 16 vCPUs (AMD EPYC), summing to 12 min.", "r²SCAN relaxation in a fixed cell, 6 runs (cell with vacuum): from 46 s (54 atoms, 8 k-points, 6 steps) to 2.0 min (90 atoms, 9 k-points, 7 steps) on 16 vCPUs, summing to 7.7 min.", "r²SCAN single point, 10 runs: from 26 s (54 atoms, 6 k-points, cell with vacuum) to 2.0 min (108 atoms, 12 k-points, cell with vacuum) on 16 vCPUs (Intel Xeon), summing to 8.8 min.", "r²SCAN single point, 2 runs (18 atoms): 44 s (150 k-points) and 51 s (120 k-points) on 4 vCPUs (Intel Xeon).", "r²SCAN single point with band energies, 3 runs (cell with vacuum): from 2.7 min (90 atoms, 12 k-points, bands at 17 k-points) to 3.3 min (108 atoms, 12 k-points, bands at 17 k-points) on 16 vCPUs (Intel Xeon), summing to 8.7 min.", "r²SCAN single point with band energies (18 atoms, 75 k-points, bands at 1 k-point): 19 s on 4 vCPUs (Intel Xeon).", "HSE06 single point with band energies (18 atoms, 75 k-points, bands at 3 k-points): 31 s on 16 vCPUs (Intel Xeon).", "HSE06 single point, 3 runs (6 k-points, cell with vacuum): from 3.5 min (54 atoms) to 9.7 min (72 atoms) on 16 vCPUs (Intel Xeon), summing to 17 min.", "Together these used 15 vCPU-hours.", "These runs were for 3 cuts of its faces together."]}}